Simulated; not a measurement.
{"formula": "Sc2FeGeC", "space_group": "P4/mmm", "property": "altermagnetism and spin splitting", "method": {"name": "r²SCAN", "program": "dft", "known_error": "Its classing of a given order agreed with a second analysis for all 137 antiferromagnets in our tests, so it is as sure as the calculated order and structure."}, "notes": ["The remaining notes are on the crystal's structure and ground state.", "r²SCAN puts the magnetic metals Cr, Fe and Co too low in energy beside many of their compounds, so one that has been made can seem unstable, most of all where that element is among its competing phases.", "r²SCAN can give a metal moments that are too large, or that the real one lacks, and can choose the wrong order."], "values": {"is_altermagnet": false, "largest_spin_moment_within_a_sphere_μB": 2.33}, "structure": {"cell": {"a": 4.517, "c": 3.787}, "sites": [["Sc", "2e", 0, 0.5, 0.5], ["Fe", "1a", 0, 0, 0], ["Ge", "1c", 0.5, 0.5, 0], ["C", "1b", 0, 0, 0.5]], "relaxed_in": "r²SCAN", "starting_structure": "a calculated one from the Alexandria database"}, "ground_state": {"method": "r²SCAN", "program": "dft", "energy_above_hull_meV_per_atom": 28, "magnetic_order": "antiferromagnetic"}, "notes_on_the_results": {"notes": ["In the calculated order, spins are opposed in all of the Fe–Fe pairs at 3.79 Å and in half at 4.52 Å. The real crystal's pattern can be another.", "It isn't an altermagnet, since a translation takes one spin's atoms to the other's, which makes the two spins' bands the same at every k-point. None of the orders that were searched is one."]}}